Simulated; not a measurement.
{"formula": "Cu3PO4", "space_group": "P-43m", "property": "lattice thermal conductivity", "of": {"temperature_K": 300}, "method": {"name": "harmonic phonons by finite displacements in r²SCAN", "program": "Our DFT code for the forces and phonopy 4.13 for the interpolation, with our own scripts for the force constants and sums", "known_error": "In our tests of r²SCAN, 11 of 136 crystals with a measured structure had an imaginary mode, and in 7 crystals whose lowest mode was at 20i to 73i cm⁻¹, VASP's lay within 9 cm⁻¹ of it."}, "notes": ["The electrons are smeared by 0.15 eV, which weakens any anomaly that comes from the Fermi surface.", "In a metal an imaginary mode can depend on the functional: in our test on a compound without moments, one of about 70i cm⁻¹ in r²SCAN was a real 75 in PBEsol.", "The k-points can move a metal's low modes far: in our tests a denser mesh raised one by half in one metal, and made a large imaginary one real in another.", "The remaining notes are on the crystal's structure and ground state.", "r²SCAN binds monovalent Cu in oxides too weakly against divalent Cu and the metal, by about 0.1 eV for each Cu atom in our test against measurement. So it makes Cu₂O unstable against CuO and Cu, though the real one is stable.", "r²SCAN puts Cu's and Ag's filled d levels too high, so such a compound's gap is typically 0.8 to 1.5 eV too narrow, and can close."], "caution": "Some of these results are doubtful; see the notes after them.", "values": {"conductivity_W_per_m_K": null}, "structure": {"cell": {"a": 4.471}, "sites": [["Cu", "3c", 0, 0.5, 0.5], ["P", "1a", 0, 0, 0], ["O", "4e", 0.1997, 0.1997, 0.1997]], "relaxed_in": "r²SCAN", "starting_structure": "a calculated one from the Open Quantum Materials Database"}, "ground_state": {"method": "r²SCAN", "program": "our DFT code", "energy_above_hull_meV_per_atom": 172, "magnetic_order": "none"}, "notes_on_the_results": {"notes": ["No conductivity was calculated, since the Boltzmann equation needs every phonon to be real.", "The imaginary modes weren't calculated again with more k-points, although too few can make one where the bands are steep.", "There are imaginary modes at 5 of the 5 wavevectors that were calculated. The lowest calculated mode is 168i cm⁻¹ at M. It has 54% of its kinetic energy on Cu and 46% on O. O moves furthest. So the crystal, as calculated, would distort at 0 K, unless zero-point motion prevents it. Heat can make such a structure stable, which harmonic phonons can't show."]}, "run_times": {"this_property": ["Our DFT code, r²SCAN single point (8 atoms, 1,024 k-points): 15 s on 4 vCPUs (AMD EPYC).", "Our DFT code, r²SCAN single point, 20 runs: from 20 s (8 atoms, 1,024 k-points) to 1.7 min (32 atoms, 256 k-points) on 16 vCPUs (AMD EPYC), summing to 18 min.", "phonopy, phonon spectrum and thermal properties from given force constants (8 atoms): 1 s on 4 vCPUs (Intel Xeon).", "phonopy, phonon density of states from given force constants (8 atoms): 1 s on 4 vCPUs (Intel Xeon).", "Together these used 4.8 vCPU-hours."]}}